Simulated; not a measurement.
{"formula": "C3H6AgClN4", "space_group": "Pnma", "property": "band gap under pressure", "method": {"name": "r²SCAN+rVV10, from cells of slightly less and more volume with the shape and atoms relaxed, at 0 K", "program": "dft", "known_error": "In our tests of r²SCAN on nine mostly stiff crystals without moments, the gap's dE/d ln V was on average 1.0 eV from the measured one and its dE/dP 7 meV per GPa, though a soft crystal's error per GPa can be many times that."}, "notes": ["Its molecules, chains or layers are only weakly bound to one another, so the modulus, and any slope per GPa, is rough.", "The remaining notes are on the crystal's structure and ground state.", "r²SCAN+rVV10 puts Cu's and Ag's filled d levels too high, so such a compound's gap is typically 0.6 to 1.1 eV too narrow, and can close."], "caution": "Some of these results are doubtful; see the notes after them.", "structure": {"cell": {"a": 6.886, "b": 6.206, "c": 15.028}, "sites": [["Ag", "4c", 0.0083, 0.25, 0.1577], ["C", "4c", 0.0241, 0.25, 0.0195], ["C", "4c", 0.1691, 0.25, 0.5289], ["C", "4c", 0.2639, 0.25, 0.8119], ["N", "4c", 0.1317, 0.25, 0.8869], ["N", "4c", 0.1887, 0.25, 0.9716], ["N", "4c", 0.378, 0.25, 0.5422], ["N", "4c", 0.4453, 0.25, 0.6246], ["H", "4c", 0.1415, 0.25, 0.4576], ["H", "4c", 0.1772, 0.25, 0.7517], ["H", "8d", 0.1087, 0.1054, 0.5593], ["H", "8d", 0.1471, 0.6045, 0.3149], ["Cl", "4c", 0.4265, 0.25, 0.1886]], "relaxed_in": "r²SCAN+rVV10", "starting_structure": "a measured one from the Crystallography Open Database"}, "values": {"gap_slope_with_pressure_meV_per_GPa": -78.7, "gap_slope_with_log_volume_eV": 1.36, "least_direct_gap_slope_with_log_volume_eV": 0.88, "hydrostatic_bulk_modulus_GPa": 17.3}, "ground_state": {"method": "r²SCAN+rVV10", "program": "dft", "energy_above_hull_meV_per_atom": 354, "band_gap_eV": 2.58, "magnetic_order": "none"}, "notes_on_the_results": {"notes": ["With 2% less and more volume (steps of 0.02 in ln V), and the shape and atoms relaxed, the pressure changes by +0.37 and −0.32 GPa, which is a bulk modulus of 17.3 GPa. Each 1% of volume changes a by 0.39%, b by 0.49% and c by 0.12%.", "The r²SCAN+rVV10 gap changes by −27 meV when squeezed and by +27 meV when stretched, so dE/d ln V is 1.36 eV and dE/dP is −78.7 meV per GPa.", "The least direct gap changes by −17 meV when squeezed and by +18 meV when stretched, so its dE/d ln V is 0.88 eV and its dE/dP is −50.6 meV per GPa.", "A slope of under 1 eV in the volume is within the method's error, so even its sign is unsure."]}, "run_times": {"this_property": ["r²SCAN+rVV10 relaxation in a fixed cell, 6 runs (60 atoms, 60 k-points): from 30 s (1 step) to 1.7 min (7 steps) on 16 vCPUs (Intel Xeon), summing to 6.7 min.", "r²SCAN+rVV10 single point with band energies, 3 runs (60 atoms, 18 k-points): from 25 s (bands at 37 k-points) to 31 s (bands at 30 k-points) on 16 vCPUs (Intel Xeon), summing to 87 s.", "Together these used 2.2 vCPU-hours."]}}